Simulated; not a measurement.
{"formula": "Mg2AsPO7", "space_group": "Cm", "property": "refractive index and optical absorption", "method": {"name": "r²SCAN by independent particles, moved to HSE06's gap, without excitons, local fields, phonons or spin–orbit coupling", "program": "dft", "known_error": "In our tests on 54 crystals with direct gaps over 1.2 eV, it missed the refractive index measured below the gap by 3% on average, while Abbe numbers were about a quarter too high, and absorption near the edge was often only half the measured."}, "notes": ["The onsets share the error of HSE06's gap. In our tests on 19 crystals other than halides to which it gave over 6 eV, HSE06 missed the measured gap, mostly an edge of absorption, by 0.65 eV on average, and was usually too narrow.", "The remaining notes are on the crystal's structure and ground state.", "The gap in r²SCAN is typically 20 to 30% too narrow, by our tests."], "values": {"refractive_index_at_long_wavelengths": 1.65, "electronic_permittivity": 2.74, "refractive_index_at_589_nm": 1.67, "birefringence_at_long_wavelengths": 0.005, "birefringence_at_589_nm": 0.005, "abbe_number": 71, "onset_of_direct_absorption_at_1_per_μm_eV": 6.48, "onset_above_band_gap_eV": 0.25, "onset_of_direct_absorption_at_10_per_μm_eV": 7.51, "direct_absorption_at_589_nm_per_μm": 0, "efficiency_of_an_ideal_solar_cell_0.5_μm_thick_by_direct_absorption_percent": 0.0}, "structure": {"cell": {"a": 6.47, "b": 8.403, "c": 4.658, "beta": 103.44}, "sites": [["Mg", "4b", 0, 0.1895, 0], ["As", "2a", 0.2641, 0, 0.6014], ["P", "2a", 0.7204, 0, 0.4131], ["O", "2a", 0.1172, 0, 0.2572], ["O", "2a", 0.5204, 0, 0.5487], ["O", "2a", 0.8999, 0, 0.6963], ["O", "4b", 0.2201, 0.35, 0.2286], ["O", "4b", 0.2612, 0.1672, 0.7937]], "relaxed_in": "r²SCAN", "starting_structure": "a calculated one from the Open Quantum Materials Database"}, "ground_state": {"method": "r²SCAN", "program": "dft", "energy_above_hull_meV_per_atom": 7, "magnetic_order": "none"}, "notes_on_the_results": {"notes": ["Every transition is moved up by 1.24 eV, which makes the least direct gap 6.43 eV, as in HSE06. The band gap in HSE06 is 6.23 eV, and without phonons nothing is absorbed between the two.", "The transition across r²SCAN's least direct gap, at Γ, is allowed: its Kane energy 2|p|²/m is 1.86 eV, as a mean over polarisations.", "Some polarisation reaches 1 per μm at 6.44 eV, and at 7.16 eV all of them do, a spread of 0.73 eV. The first polarisation lies at 38° from a and the last at 47° from c, 86° apart.", "Up to 13 eV, the mean ε₂, smoothed, has peaks of 1.3 at 8.5 eV, 1.2 at 9.0 eV, 3.3 at 11.2 eV and 3.7 at 12.3 eV."]}, "run_times": {"this_property": ["HSE06 single point with band energies (11 atoms, 48 k-points, bands at 4 k-points): 19 s on 16 vCPUs (AMD EPYC).", "r²SCAN single point with independent-particle optics, 2 runs (11 atoms, 144 k-points): 19 s (1 k-point for the optics, 20 empty bands) and 4.1 min (30 empty bands) on 4 vCPUs (AMD EPYC).", "Together these used 23 vCPU-minutes."]}}